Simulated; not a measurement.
{"formula": "LaSc", "space_group": "Cmcm", "property": "electric field gradients and quadrupole couplings", "method": {"name": "r²SCAN", "program": "dft", "known_error": "These runs use the DFT code's usual PAW data, as the ground state did."}, "notes": ["The gradients are for atoms at rest. Vzz is the tensor's principal value of largest size. A coupling is the size of eQVzz/h, for the isotope's tabulated quadrupole moment Q (Stone, IAEA, INDC(NDS)-0833, 2021).", "The gradients are those of the magnetic state, whose order, uneven filling of the orbitals or slight distortion can give a site a gradient or an asymmetry that the structure's symmetry forbids. Where it makes a site's atoms differ, the largest is given. An NQR line leaves out the hyperfine field of that order, which would split it.", "The remaining notes are on the crystal's structure and ground state.", "r²SCAN can give a metal moments that are too large, or that the real one lacks, and can choose the wrong order."], "caution": "Some of these results are doubtful; see the notes after them.", "structure": {"cell": {"a": 3.48, "b": 13.4, "c": 5.464}, "sites": [["La", "4c", 0, 0.1643, 0.25], ["Sc", "4c", 0, 0.4386, 0.25]], "relaxed_in": "r²SCAN", "starting_structure": "a calculated one from the Alexandria database"}, "values": {"sites": {"La": {"Vzz_1e21_V_per_m2": 11.7, "asymmetry": 0.6, "isotope": "139La", "quadrupole_coupling_size_MHz": 58.4, "highest_NQR_line_MHz": 12.1}, "Sc": {"Vzz_1e21_V_per_m2": 0.74, "asymmetry": 0.78, "Vzz_axis": "at 53° to its shortest bond (to Sc)", "isotope": "45Sc", "quadrupole_coupling_size_MHz": 3.94, "highest_NQR_line_MHz": 0.788}}}, "ground_state": {"method": "r²SCAN", "program": "dft", "energy_above_hull_meV_per_atom": null, "magnetic_order": "antiferromagnetic"}, "notes_on_the_results": {"notes": ["At La, a coarser mesh of k-points may change the gradient by up to a quarter, or by 0.04 × 10²¹ V/m² where it is small.", "The remaining notes are on the crystal's structure and ground state.", "In its magnetic order, a distortion strains the crystal by up to 0.2% and shifts atoms by up to 0.02 Å, which is averaged out in the structure that is given.", "We don't give the energy above the hull, which is in doubt."]}, "run_times": {"this_property": ["r²SCAN single point with electric field gradients (8 atoms, 1,820 k-points, spin-polarised): 11 min on 16 vCPUs (Intel Xeon).", "r²SCAN single point with electric field gradients on a coarser k-mesh as a check (8 atoms, 810 k-points, spin-polarised): 87 s on 16 vCPUs (Intel Xeon).", "Together these used 3.2 vCPU-hours."]}}